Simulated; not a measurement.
{"formula": "MgPt3O6", "space_group": "Cmmm", "property": "Seebeck coefficient against doping and temperature", "of": {"carriers": "holes"}, "method": {"name": "Boltzmann equation at a constant relaxation time, on r²SCAN's bands with spin–orbit coupling", "program": "The DFT code and BoltzTraP2 26.3.1", "known_error": "In our tests on 18 doped crystals with gaps under 1 eV in r²SCAN, it missed 76 measured coefficients by 24 μV/K in the median, and nine in ten by under 100."}, "notes": ["BoltzTraP2 interpolated the bands from 491 k-points that symmetry leaves distinct, and misses further points near the edges by about 1 meV.", "The undoped values hang on the gap, and the coefficient above all on the assumption that electrons and holes have the same relaxation time. At 300 K they hold only for a perfect crystal, since a real one's defects can outnumber so few carriers.", "Each mass is that of one parabolic band with as many holes and the same conductivity or Seebeck coefficient. Those are of the holes alone, and count the undoped crystal's own among them.", "While one sign of carrier conducts, the coefficient depends on how the relaxation time changes with energy, and not on its length. The second set of values has scattering in proportion to the density of states, which in doped crystals missed measurements by more, nearly always falling short, and sometimes had the wrong sign.", "The highest power factor is sought among the dopings of 10¹⁷ to 10²¹ per cm³ that give the coefficient the carriers' own sign, and leave the Fermi level within 0.5 eV of the gap.", "Doping only moves the Fermi level in the static crystal's bands, which is crude at 10²¹ per cm³. Phonon drag and polarons are left out, and whether the crystal can be so doped or so heated isn't calculated."], "caution": "Some of these results are doubtful; see the notes after them.", "structure": {"cell": {"a": 7.095, "b": 9.909, "c": 3.187}, "sites": [["Mg", "2a", 0, 0, 0], ["Pt", "2b", 0.5, 0, 0], ["Pt", "4f", 0.25, 0.25, 0.5], ["O", "4j", 0, 0.1482, 0.5], ["O", "8p", 0.2129, 0.3727, 0]], "relaxed_in": "r²SCAN", "starting_structure": "a calculated one from the Materials Project"}, "values": {"net_doping_per_cm3": [1e+18, 1e+19, 1e+20, 1e+21], "seebeck_coefficient_microvolt_per_K": {"300 K": [684, 485, 285, 72], "600 K": [351, 430, 316, 105], "900 K": [232, 248, 287, 124]}, "seebeck_coefficient_with_scattering_by_density_of_states_microvolt_per_K": {"300 K": [718, 520, 322, 107], "600 K": [508, 510, 357, 140], "900 K": [378, 379, 347, 157]}, "seebeck_coefficient_by_axis_microvolt_per_K": {"a": {"300 K": [571, 397, 196, -14], "600 K": [-579, -565, 77, 25], "900 K": [-455, -460, -468, -26]}, "b": {"300 K": [603, 418, 216, 0], "600 K": [-576, -518, 149, 33], "900 K": [-456, -459, -428, 8]}, "c": {"300 K": [684, 486, 286, 72], "600 K": [427, 457, 317, 105], "900 K": [287, 296, 299, 124]}}, "conductivity_over_relaxation_time_1e18_per_ohm_m_s": {"300 K": [0.038, 0.38, 3.8, 38], "600 K": [0.32, 0.53, 3.8, 38], "900 K": [2.3, 2.4, 4.6, 37]}, "conductivity_over_relaxation_time_by_axis_1e18_per_ohm_m_s": {"a": {"300 K": [0.00028, 0.0027, 0.025, 0.075], "600 K": [0.035, 0.02, 0.015, 0.062], "900 K": [0.23, 0.21, 0.1, 0.058]}, "b": {"300 K": [0.00044, 0.0044, 0.041, 0.16], "600 K": [0.037, 0.022, 0.026, 0.13], "900 K": [0.27, 0.25, 0.12, 0.11]}, "c": {"300 K": [0.11, 1.1, 11, 110], "600 K": [0.89, 1.5, 11, 110], "900 K": [6.3, 6.8, 14, 110]}}, "undoped_seebeck_coefficient_microvolt_per_K": {"300 K": 623, "600 K": 332, "900 K": 231}, "undoped_seebeck_coefficient_with_scattering_by_density_of_states_microvolt_per_K": {"300 K": 793, "600 K": 503, "900 K": 378}, "undoped_seebeck_coefficient_by_axis_microvolt_per_K": {"a": {"300 K": -953, "600 K": -577, "900 K": -455}, "b": {"300 K": -922, "600 K": -576, "900 K": -455}, "c": {"300 K": 805, "600 K": 417, "900 K": 286}}, "undoped_conductivity_over_relaxation_time_1e18_per_ohm_m_s": {"300 K": 0.0011, "600 K": 0.3, "900 K": 2.3}, "undoped_conductivity_over_relaxation_time_by_axis_1e18_per_ohm_m_s": {"a": {"300 K": 0.00017, "600 K": 0.037, "900 K": 0.24}, "b": {"300 K": 0.00016, "600 K": 0.04, "900 K": 0.27}, "c": {"300 K": 0.0028, "600 K": 0.83, "900 K": 6.3}}, "undoped_carriers_of_each_sign_per_cm3": {"300 K": 2.2e+16, "600 K": 6.5e+18, "900 K": 4.9e+19}, "fermi_level_below_the_valence_band_top_eV": {"300 K": [-0.15, -0.09, -0.03, 0.07], "600 K": [-0.24, -0.2, -0.09, 0.08], "900 K": [-0.22, -0.22, -0.15, 0.07]}, "conductivity_mass_in_electron_masses": {"300 K": [0.74, 0.74, 0.74, 0.74], "600 K": [0.74, 0.74, 0.74, 0.75], "900 K": [0.75, 0.75, 0.75, 0.76]}, "seebeck_mass_in_electron_masses": {"300 K": [4.4, 4.4, 4.2, 2.5], "600 K": [2.8, 2.8, 2.7, 1.9], "900 K": [2.1, 2.1, 2.1, 1.6]}, "highest_power_factor_over_relaxation_time_1e10_W_per_m_K2_s": {"300 K": 40, "600 K": 57, "900 K": 67}, "doping_at_that_power_factor_per_cm3": {"300 K": 3e+20, "600 K": 4e+20, "900 K": 5e+20}, "seebeck_coefficient_at_that_power_factor_microvolt_per_K": {"300 K": 182, "600 K": 186, "900 K": 181}, "gap_of_these_bands_eV": 0.5}, "ground_state": {"method": "r²SCAN", "program": "dft", "energy_above_hull_meV_per_atom": 0, "magnetic_order": "none"}, "notes_on_the_results": {"notes": ["The undoped crystal's own electrons and holes change the coefficient by 10 μV/K or more up to 10¹⁹ per cm³ at 600 K and up to 10²⁰ at 900 K, and the second set's often at heavier doping and lower temperature too. Those values hang on the gap, and on giving electrons and holes the same relaxation time. r²SCAN usually makes a gap too narrow. HSE06 gives these bands a gap of 1.21 eV.", "The bands have a gap of 0.50 eV, against a gap of 0.54 eV without spin–orbit coupling.", "Within 0.3 eV of their top, the valence bands have maxima at the zone-boundary point k = (0, 1, 0.5) (one valley). Here k is in the reciprocal axes of the conventional cell. Valleys with a barrier of under 15 meV between them count as one.", "The values without an axis are for grains of all orientations side by side. It can conduct under 5% as well along a and along b as it does at best, so the coefficient there is of little use, and a few carriers of the other sign can set it.", "The remaining notes are on the crystal's structure and ground state.", "In our tests on compounds of Rh, Ir, Pd, Pt or Au with oxygen or a halogen, so narrow a gap in r²SCAN was typically 45 to 65% narrower than HSE06's, which may itself be too wide."]}, "run_times": {"this_property": ["r²SCAN+SOC single point with band energies, 4 runs (10 atoms, 150 k-points): from 10 s (bands at 16 k-points) to 33 s (bands at 253 k-points) on 16 vCPUs (AMD EPYC), summing to 78 s.", "BoltzTraP2, band interpolation and Boltzmann transport (10 atoms, 5 bands, 491 irreducible k-points): 20 s on 4 vCPUs (Intel Xeon).", "BoltzTraP2, band interpolation and search for valleys (10 atoms, 5 bands, 491 irreducible k-points): 18 s on 4 vCPUs (Intel Xeon).", "Together these used 23 vCPU-minutes."]}}